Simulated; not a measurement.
{"material": "perovskite NdAlO₃, stress-free", "wanted": "its permittivity, soft modes and gap, as a capacitor's dielectric", "series": ["perovskite AAlO₃, stress-free: A changes", "perovskite NdMO₃, stress-free: M changes"], "method": "Plane-wave PAW DFT in VASP 6.6.1 (a patched build, r10), at 0 K and without spin, in a neutral periodic cell, Nd₄Al₄O₁₂. It has a cutoff of 600 eV, mostly the GW potentials, a correction for Pulay stress, and 16 k-points, moved a quarter of a step off Γ. The 4f shell of Nd is held in the core. The learned potential PET-MAD searched for distortions from 34 shaken starts, and PBEsol relaxed its lowest minimum. Each functional relaxed the atoms and the lattice itself, and went on downhill wherever a vibration at Γ was unstable, alone or with a strain, whose stiffness was taken from the learned potential. So only distortions with this cell's period were tried. Force constants are by central differences: along all 57 directions in PBEsol, and along the soft and polar ones (14 in r²SCAN+rVV10 and 17 in the LDA) in the others, with PBEsol's between the rest. Optical permittivities and Born charges are by perturbation theory, which VASP doesn't have for meta-GGAs. So each permittivity that is labelled r²SCAN+rVV10 has that functional's structure and forces, but PBEsol's optical part and Born charges on that structure. For fields of 1 MV/cm, the atoms are relaxed at fixed strain under the field's forces on their zero-field Born charges, with the symmetry that the field leaves. Gaps are on a finer mesh through Γ. A hybrid's is for the r²SCAN+rVV10 structure, as PBEsol's gap there plus the hybrid's change from it on a coarse mesh. The dielectric-dependent hybrid is PBE0 with its share of exact exchange set to 1 over PBEsol's mean optical permittivity there.", "definitions": "Permittivities are relative and at fixed strain, for one domain with classical ions at 0 K, and have no part from moving walls, hopping defects or carriers. a, b and c are the conventional axes of the ideal perovskite structure, as this cell deforms them. Where it shears them, values along a, b and c are along the three perpendicular directions that lie nearest to them. A mean is a third of the trace. A numerical range is for every force constant being 0.1 eV/Å² stiffer or softer, and a permittivity is given as over a value where a direction that carries a dipole is too flat to resolve. The permittivity between two fields is the change in electric displacement over the change in field, each applied to the relaxed cell. An axis's soft mode is the lowest transverse vibration that gives at least a tenth of the ions' permittivity along it, or else the one that gives most. Where several give about a tenth, a slight change in the forces can change which that is. A negative frequency is an imaginary one. A polar distortion is one that allows a polarisation which the ions on their ideal sites wouldn't, and may be only a dopant's off-centring. Shifts are from the nearest ideal sites, less the anions' mean shift. Their polarisation has no part from the electrons, and includes that of the atoms that move around a dopant or vacancy, which isn't ferroelectricity. Space groups hold within 0.012 Å, and coordinations are Hoppe's effective ones. A cell's framework is the bonds of the cations on Al's sites, up to 1.3 times each one's mean length. The cell counts as its phase while it keeps most of the ideal framework's bonds, gains few others, and keeps roughly its shape, so it may be tilted, distorted, or rebuilt around a dopant.", "known_errors": ["Against measurements, where the first method is judged by marks that were set beforehand. In these checks alone, a cell with any polar distortion counts as having a 1/ε of 0, since none of the measured crystals is ferroelectric.", "1/ε of zirconates, hafnates, scandates and like perovskites at room temperature, in r²SCAN+rVV10, PBEsol and the LDA: 22 values are off by a mean 10%, 13% and 11%, or with signs −2.5%, −8% and −2.3% (mark 20%). That passes.", "1/ε between undoped oxides or their axes, in r²SCAN+rVV10, PBEsol and the LDA: 20 changes are off by 23%, 24% and 26% of their mean size (mark 50%); the sign is right in 20, 20 and 20 of 20 (mark 80%). That passes. Scored again afterwards, with each polar cell's own permittivity: 20 changes are off by 24%, 26% and 26% of their mean size; the sign is right in 20, 19 and 20 of 20.", "The permittivity in a field has no check against measurements for such oxides.", "Undoped oxides' soft modes at room temperature, in r²SCAN+rVV10, PBEsol and the LDA: 11 values are off by a mean 17%, 27% and 15%, or with signs −14%, −27% and −9% (mark 15%). That misses.", "Undoped oxides' lattice constants at room temperature, in r²SCAN+rVV10, PBEsol and the LDA: 12 values are off by a mean 0.2%, 0.3% and 1.2%, or with signs −0.2%, −0.3% and −1.2% (mark 0.5%). That passes.", "Undoped oxides' optical permittivity, which for the first method is PBEsol's on its structure, in r²SCAN+rVV10, PBEsol and the LDA: 7 values are off by a mean 15%, 16% and 15%, or with signs 15%, 16% and 15% (mark 10%). That misses.", "Undoped oxides' gaps, mostly optical ones, in HSE06, the dielectric-dependent hybrid, r²SCAN+rVV10, PBEsol and the LDA: 18 values are off by a mean 8%, 6%, 29%, 42% and 40%, or with signs −2.6%, 3.0%, −29%, −42% and −40% (mark 10%); 11 changes are off by 38%, 20%, 38%, 48% and 43% of their mean size (mark 50%); the sign is right in 10, 11, 10, 9 and 10 of 11 (mark 80%). That passes.", "A ferroelectric cell's permittivity is that of one frozen domain. So a dopant or strain that makes it more polar can lower it here, and yet raise it at room temperature, by bringing the Curie point nearer. No such permittivity has a check against measurements.", "A finer k-mesh moved a soft mode's force constant by up to 0.1 eV/Å² in rutile, anatase and SrTiO₃, which is about 3% of a permittivity of 100, and 30% of one of 1,000. Equivalent axes can differ by as much. Four cases were repeated whole on finer meshes, which moved their gaps by under 1%.", "In the first 63 repeats in Quantum ESPRESSO, with other potentials, PBEsol's 1/ε differed by a median 3%. Soft crystals differed more: KTaO₃'s permittivity was about 330 here and 2,500 there, and BaO's 109 and 75.", "The learned potential slightly favours polar forms. Of the first 135 cells that were searched again from another seed, two ended lower, by 1 and 4 meV per formula unit. "], "static_permittivity_along_a_b_c": {"r²SCAN+rVV10": [22.9, 22.9, 22.9], "PBEsol": [23.0, 23.0, 20.4], "LDA": [22.6, 22.6, 22.6]}, "mean_static_permittivity": {"r²SCAN+rVV10": 22.9, "PBEsol": 22.1, "LDA": 22.6}, "principal_static_permittivities": {"r²SCAN+rVV10": [20.0, 20.0, 28.9], "PBEsol": [19.3, 20.4, 26.7], "LDA": [19.2, 19.2, 29.6]}, "optical_permittivity_along_a_b_c": {"PBEsol on the r²SCAN+rVV10 structure": [4.62, 4.62, 4.62], "PBEsol": [4.64, 4.64, 4.47], "LDA": [4.57, 4.57, 4.57]}, "along b (the most polarisable axis in PBEsol)": {"static_permittivity's_numerical_range": {"r²SCAN+rVV10": [22.7, 23.2], "PBEsol": [22.7, 23.3], "LDA": [22.4, 22.9]}, "permittivity_between_fields_of_±1_MV_per_cm": {"r²SCAN+rVV10": 23.0, "PBEsol": 23.0, "LDA": 22.6}, "polarisation_gained_in_each_field_uC_per_cm2": {"r²SCAN+rVV10": [1.95, 1.95], "PBEsol": [1.95, 1.95], "LDA": [1.92, 1.92]}, "energy_stored_in_each_field_J_per_cm3": {"r²SCAN+rVV10": [0.98, 0.98], "PBEsol": [0.97, 0.97], "LDA": [0.96, 0.96]}}, "soft_mode_along_a_b_c_per_cm": {"r²SCAN+rVV10": [158, 158, 158], "PBEsol": [168, 168, 194], "LDA": [156, 156, 156]}, "its_share_of_the_ions'_permittivity": {"r²SCAN+rVV10": [0.37, 0.37, 0.37], "PBEsol": [0.46, 0.46, 0.7], "LDA": [0.39, 0.39, 0.39]}, "the_cell's_lowest_and_highest_optical_vibration_per_cm": {"PBEsol": [33, 756]}, "gap_eV": {"r²SCAN+rVV10": 4.69, "PBEsol": 3.81, "LDA": 4.26, "HSE06": 5.61, "dielectric-dependent hybrid": 6.07}, "dielectric-dependent_hybrid's_share_of_exact_exchange": 0.216, "space_group": {"r²SCAN+rVV10": "R-3c", "PBEsol": "Pnma", "LDA": "R-3c"}, "a_b_c_A": {"r²SCAN+rVV10": [3.747, 3.747, 3.746], "PBEsol": [3.753, 3.753, 3.741], "LDA": [3.717, 3.717, 3.717]}, "angles_deg": {"r²SCAN+rVV10": [89.6, 89.6, 90.4], "PBEsol": [90.0, 90.0, 90.5], "LDA": [89.4, 89.4, 90.6]}, "volume_per_formula_unit_A3": {"r²SCAN+rVV10": 52.6, "PBEsol": 52.7, "LDA": 51.36}, "mean_polar_shift_of_Al_along_a_b_c_A": {"r²SCAN+rVV10": [0.0, 0.0, 0.0], "PBEsol": [0.0, 0.0, 0.0], "LDA": [0.0, 0.0, 0.0]}, "mean_angle_at_the_anions_that_join_octahedra_deg": {"r²SCAN+rVV10": 164.7, "PBEsol": 162.8, "LDA": 163.7}, "saddles_that_it_left": {"r²SCAN+rVV10": ["Imma, with a vibration that is unstable only if the strain follows, for a gain of 1.47 meV per formula unit"], "LDA": ["Imma, with a vibration that is unstable only if the strain follows, for a gain of 0.67 meV per formula unit"]}, "what_explains_them_in_r²SCAN+rVV10": {"by_element": {"Nd": {"mean_bond_A": 2.577, "shortest_bond_A": 2.407, "coordination": 10.2, "largest_shift_A": 0.0, "mean_PBEsol_born_charge_along_a_b_c_e": [4.25, 4.25, 4.25]}, "Al": {"mean_bond_A": 1.89, "shortest_bond_A": 1.89, "coordination": 6.0, "largest_shift_A": 0.0, "mean_PBEsol_born_charge_along_a_b_c_e": [2.92, 2.92, 2.92]}, "O": {"largest_shift_A": 0.25, "mean_PBEsol_born_charge_along_a_b_c_e": [-2.39, -2.39, -2.39]}}, "framework's_bonds": {"ideal": 24, "lost": 0, "new": 0}, "valence_edge": {"over_the_mean_potential_at_the_oxygen_cores_eV": 121.83, "elements'_shares": {"O": 0.94, "Nd": 0.06}}, "conduction_edge": {"over_the_mean_potential_at_the_oxygen_cores_eV": 126.53, "elements'_shares": {"Nd": 0.8, "O": 0.2}}}, "wholly_in_r²SCAN+rVV10": {"method": "The same structure and force constants, with r²SCAN+rVV10's own optical permittivity and Born charges, from finite fields on a k-mesh of their own. In tests in PBEsol, such meshes made the optical permittivity 2 to 3% too low.", "static_permittivity_along_a_b_c": [22.4, 22.4, 22.4], "optical_permittivity_along_a_b_c": [4.24, 4.24, 4.24]}, "r²SCAN+rVV10_structure": {"cell_A": [[3.733, 3.733, 0.029], [3.761, -3.761, 0.0], [-0.029, -0.029, -7.493]], "fractional_positions": {"Nd": "0.0000 0.0000 0.5000; 0.0000 0.0000 0.0000; 0.5000 0.5000 0.5000; 0.5000 0.5000 0.0000", "Al": "0.0000 0.5000 0.7500; 0.0000 0.5000 0.2500; 0.5000 0.0000 0.7500; 0.5000 0.0000 0.2500", "O": "0.0000 0.5475 0.5000; 0.0000 0.4525 0.0000; 0.2734 0.2735 0.7262; 0.5000 0.9525 0.5000; 0.2266 0.2265 0.2738; 0.5000 0.0475 0.0000; 0.2266 0.7735 0.7738; 0.2734 0.7265 0.2262; 0.7734 0.2265 0.7262; 0.7266 0.7265 0.7738; 0.7266 0.2735 0.2738; 0.7734 0.7735 0.2262"}}, "notes_on_the_results": {"doubts": ["The functionals end in different space groups, which adds to their differences."]}, "run_times": ["a search with the learned potential PET-MAD, 3 runs (10 to 20 atoms): 32 to 78 s each on 16 vCPUs (AMD EPYC).", "PBEsol relaxation in VASP, 6 runs (10 to 20 atoms): 23 to 237 s each on 16 vCPUs (AMD EPYC, Intel Xeon).", "PBEsol forces on displaced atoms in VASP, 2 runs (20 atoms): 328 to 395 s each on 16 vCPUs (AMD EPYC).", "r²SCAN+rVV10 relaxation in VASP, 5 runs (10 to 20 atoms): 220 to 1,280 s each on 16 vCPUs (AMD EPYC).", "PBEsol permittivity and Born charges by perturbation theory in VASP, 2 runs (20 atoms): 369 to 656 s each on 16 vCPUs (AMD EPYC).", "r²SCAN+rVV10 forces on displaced atoms in VASP, 6 runs (20 atoms): 351 to 561 s each on 16 vCPUs (AMD EPYC).", "r²SCAN+rVV10 relaxation under constant forces in VASP (20 atoms): 658 s on 16 vCPUs (AMD EPYC).", "r²SCAN+rVV10 levels on a fine mesh in VASP (20 atoms): 163 s on 16 vCPUs (AMD EPYC).", "PBEsol relaxation under constant forces in VASP (20 atoms): 88 s on 16 vCPUs (AMD EPYC).", "PBEsol levels on a fine mesh in VASP, 4 runs (10 to 20 atoms): 47 to 128 s each on 16 vCPUs (AMD EPYC).", "LDA relaxation in VASP, 4 runs (10 to 20 atoms): 26 to 432 s each on 16 vCPUs (AMD EPYC).", "LDA forces on displaced atoms in VASP, 3 runs (20 atoms): 147 to 369 s each on 16 vCPUs (AMD EPYC, Intel Xeon).", "LDA permittivity and Born charges by perturbation theory in VASP (20 atoms): 282 s on 16 vCPUs (AMD EPYC).", "LDA relaxation under constant forces in VASP (20 atoms): 251 s on 16 vCPUs (AMD EPYC).", "LDA levels on a fine mesh in VASP (20 atoms): 118 s on 16 vCPUs (AMD EPYC).", "HSE06 single point in VASP, 3 runs (10 to 20 atoms): 270 to 318 s each on 32 vCPUs (AMD EPYC).", "dielectric-dependent hybrid single point in VASP (20 atoms): 244 s on 32 vCPUs (AMD EPYC).", "r²SCAN+rVV10 permittivity and Born charges in finite fields in VASP (20 atoms): 622 s on 32 vCPUs (AMD EPYC)."]}